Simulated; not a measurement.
{"formula": "Ca2Pd4Sn3Bi", "space_group": "P-4m2", "property": "orbital make-up of the electronic states", "method": {"name": "r²SCAN, with Löwdin's projections of the states", "program": "our DFT code", "known_error": "In our tests on 61 crystals, our DFT code and VASP agreed within 0.05 eV on a centre and 1 point on a share nine times in ten, but another choice of orbitals often changes a share by 10 to 60% of itself, and typically moves a centre by 0.1 eV, or by 0.3 for an early metal's d and 0.7 for a metal's p."}, "notes": ["Our DFT code projects the states on free atoms' orbitals, made orthogonal by Löwdin's method, and our own script averages over energy, so counts and shares are approximate.", "A shell's centre is the mean energy of the middle 80% of its filled states, over all its element's atoms, and its marks are the means around their 10% and 90% points. Its count includes its share of the bonds, so a formally empty shell has one too.", "Energies are from the Fermi level, and states are counted down to −12 eV, or −17 for Sn 5s, Sn 5p, Bi 6s and Bi 6p. A shell may have gaps between its marks, so its centre is a mean and needn't be a level. Weight in a distant band can pull a mark far out, and the centre too.", "Densities of states are of both spins, and are converged to about 5%, except beside narrow peaks and in dips. Those at the Fermi level are averaged over about 0.1 eV, so beside a steep edge they take in its tail.", "The rest of the states lies in shells that aren't named, such as most elements' outer s, or in no orbital, as between the atoms. Most metals' empty p shells aren't projected on, so their neighbours' counts and shares take in part of that weight.", "The empty d shell of Ca is projected on for the shares, and not for the counts.", "The d shell of Ca is wide enough to take in part of the neighbours' states, so its weight at the Fermi level can be too high.", "These states are calculated without spin–orbit coupling, which would split Bi 6p and Sn 5p."], "values": {"filled_shells": {"Pd 4d": {"electrons_per_atom": 9.4, "centre_eV": -3.29, "lower_mark_eV": -4.5, "upper_mark_eV": -2.0}, "Sn 5s": {"electrons_per_atom": 1.5, "centre_eV": -7.58, "lower_mark_eV": -8.9, "upper_mark_eV": -2.1}, "Sn 5p": {"electrons_per_atom": 3.0, "centre_eV": -2.87, "lower_mark_eV": -5.1, "upper_mark_eV": -0.4}, "Bi 6s": {"electrons_per_atom": 1.8, "centre_eV": -11.24, "lower_mark_eV": -12.3, "upper_mark_eV": -4.0}, "Bi 6p": {"electrons_per_atom": 3.4, "centre_eV": -3.37, "lower_mark_eV": -6.6, "upper_mark_eV": -0.7}}, "states_at_the_fermi_level_per_eV_per_atom": 0.46, "mean_states_per_eV_per_atom_in_ranges_from_the_fermi_level": {"−1.5 to 0 eV": 0.5, "−0.3 to 0 eV": 0.44, "0 to 0.3 eV": 0.45, "0 to 1.5 eV": 0.39}, "shares_at_the_fermi_level_percent": {"Sn 5p": 41, "Pd 4d": 22, "Ca 3d": 15, "Bi 6p": 8, "Sn 5s": 4, "Bi 6s": 2, "the rest": 9}, "states_at_the_fermi_level_per_eV_per_atom_of_its_element": {"Ca 3d": 0.35, "Pd 4d": 0.26, "Sn 5s": 0.063, "Sn 5p": 0.62, "Bi 6s": 0.09, "Bi 6p": 0.35}}, "structure": {"cell": {"a": 4.609, "c": 10.861}, "sites": [["Ca", "2g", 0, 0.5, 0.2365], ["Pd", "1a", 0, 0, 0], ["Pd", "1b", 0.5, 0.5, 0], ["Pd", "2g", 0, 0.5, 0.6413], ["Sn", "1c", 0.5, 0.5, 0.5], ["Sn", "2g", 0, 0.5, 0.8797], ["Bi", "1d", 0, 0, 0.5]], "relaxed_in": "r²SCAN", "starting_structure": "a calculated one from the Alexandria database"}, "ground_state": {"method": "r²SCAN", "program": "our DFT code", "energy_above_hull_meV_per_atom": 66, "magnetic_order": "none"}, "notes_on_the_results": {"notes": ["Within 1.5 eV of the Fermi level the density of states, per eV and atom and averaged over about 0.1 eV, is highest (0.58) at −0.95 eV. Within 1.5 eV of the Fermi level it is lowest (0.29) at +1.45 eV."]}, "run_times": {"this_property": ["Our DFT code, r²SCAN single point with density of states, 2 runs (10 atoms, 256 k-points, 1,176-point k-mesh for the density of states): 40 to 41 s each on 16 vCPUs (AMD EPYC).", "Of these, the runs added for the analysis of the shells (methods run: r²SCAN) used 11 vCPU-minutes.", "Of these, the runs added for the analysis of the Fermi level (methods run: r²SCAN) used 11 vCPU-minutes.", "A calculation may also rest on runs that weren't added for it."]}}